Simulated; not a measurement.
{"formula": "LiVSi2O6", "space_group": "P2_1/c", "property": "magnetic ground state among collinear orders", "method": {"name": "r²SCAN+U (U = 1 eV on V)", "program": "dft", "known_error": "On oxides and halides with a U in our tests, it told rightly whether a magnet has a net moment or is an antiferromagnet in 158 of 184, missed measured ordered moments by 0.3 μB on average, and gave an order to 10 of 11 that really have none. Its competing phases and elements may have used any of our builds. Put on one zero, their energies agreed within 0.13 meV per atom in nine of ten, but about one magnetic run in fifty ended in another state."}, "notes": ["The moments are spins alone, and a site's is that within a sphere whose radius is about 0.4 of its atom's shortest bond.", "In our tests on oxides, the gap in r²SCAN with a U missed measured ones by 0.5 eV on average, and was about as often too wide as too narrow."], "caution": "Some of these results are doubtful; see the notes after them.", "structure": {"cell": {"a": 9.31, "b": 8.609, "c": 5.281, "beta": 103.14}, "sites": [["Li", "4e", 0.2489, 0.0085, 0.0153], ["V", "4e", 0.2503, 0.6556, 0.018], ["Si", "4e", 0.0491, 0.16, 0.2652], ["Si", "4e", 0.4505, 0.1602, 0.7058], ["O", "4e", 0.1089, 0.2308, 0.0204], ["O", "4e", 0.1202, 0.5095, 0.8058], ["O", "4e", 0.1309, 0.6649, 0.3053], ["O", "4e", 0.369, 0.6632, 0.7268], ["O", "4e", 0.3736, 0.5037, 0.2341], ["O", "4e", 0.3954, 0.2215, 0.4068]], "relaxed_in": "r²SCAN+U (U = 1 eV on V)", "starting_structure": "a measured one from the Crystallography Open Database"}, "values": {"magnetic_order": "antiferromagnetic", "kind_of_order_is_decided_in_this_method": true, "net_moment_μB_per_formula_unit": 0.0, "site_moments_μB": {"V": [1.5, -1.5]}, "list_of_orders": [{"order": "the ground state's order (spins opposed in all of the V–V pairs at 3.13 Å, none at 5.30 Å, all at 5.32 Å and all at 5.38 Å)", "energy_meV_per_magnetic_atom": -12.7}, {"order": "spins opposed in all of the V–V pairs at 3.13 Å, none at 5.30 Å, none at 5.32 Å and all at 5.38 Å", "energy_meV_per_magnetic_atom": -12.4}, {"order": "spins opposed in all of the V–V pairs at 3.13 Å, none at 5.30 Å, all at 5.32 Å and none at 5.38 Å", "energy_meV_per_magnetic_atom": -12.3}, {"order": "spins opposed in all of the V–V pairs at 3.13 Å, none at 5.30 Å, none at 5.32 Å and none at 5.38 Å", "energy_meV_per_magnetic_atom": -12.0}, {"order": "parallel spins", "energy_meV_per_magnetic_atom": 0}]}, "ground_state": {"method": "r²SCAN+U", "program": "dft", "energy_above_hull_meV_per_atom": 0}, "notes_on_the_results": {"notes": ["By their coarse meshes of k-points, the list's energies can be several meV off.", "Spins are opposed in all of the V–V pairs at 3.10 Å. The spins form alternating (1 0 −1) layers, 2.5 Å apart.", "This is the lowest state found from 14 collinear starts. The list's distances and energies, per V, are from rougher runs with fewer k-points, on the structure relaxed from parallel spins. With the two compared states relaxed and with the full k-points, this state lies 16.1 meV per V below parallel spins. The list leaves out further states, from −6.2 up.", "The electrons with a U may settle in several states, and this is the lowest that a search found in this cell."]}}